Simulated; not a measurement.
{"step": "Me-amd* + HI* → HMe-amd* + I*", "abbreviations": {"HMe-amd": "N,N'-dimethylacetamidine, C4H10N2", "Me-amd": "N,N'-dimethylacetamidinate, C4H9N2"}, "face": "Rh(111)", "about": "Part of a network of reactions for the thermal atomic layer deposition of Rh on itself. The slab was cut from the crystal at rev-vdW-DF2's lattice (a = 3.811 Å), and is 6.6 Å thick, with its lowest 50% of atoms held. In rev-vdW-DF2's tests of this slab with Cl, CO and an adatom, a finer k-mesh than the energies' moved an energy of adsorption by up to 0.01 eV (0.6%), a wider cell (where the site was the same) by 0.04 eV (2.1%), and more held layers by 0.06 eV (3.0%), where the percentages are of those energies' mean size. The clean slab has no moment in rev-vdW-DF2, but r²SCAN+rVV10 has a magnetic state that is 3 meV an atom lower, which isn't used.", "method": "Plane-wave PAW DFT in our DFT code. rev-vdW-DF2 made the structures and vibrations, from starts that learned potentials proposed, and r²SCAN+rVV10, optB88-vdW and RPBE are single points on those structures. optB88-vdW is close kin to rev-vdW-DF2, so their agreement shows little, and RPBE has no dispersion, so it binds large fragments too weakly. A star marks what is adsorbed. Each fragment is alone in its cell on a clean face, where a film that grows is crowded and rough. Energies are electronic, with no zero-point energy unless they say so. The slab is Rh64, with its lowest 32 atoms held, in a cell of 1.01 nm² by 25 Å, with a dipole correction. Its k-mesh is 2×2 shifted for structures and 3×3 shifted for energies, which are extrapolated from a Gaussian smearing of 0.2 eV. Each energy had a search for lower electronic states. rev-vdW-DF2's also tested for a magnet, and the other methods have spin only where it found one. Wavenumbers are with the slab held still, so by the reduced mass the stretch of a bond to one of its atoms is too low, by up to about half where that atom is much the lighter. Reactants and products are each at their lowest found, and apart, from runs that aren't among those timed here. Atoms count as bonded within 1.22 times the sum of their covalent radii plus 0.1 Å, and hollows of different stacking aren't told apart.", "search": "The learned potential PET-MAD began 18 scans and 40 guesses with the bonds half made, and refined the lowest, which it also tried at 24 other places. Another learned potential climbed from 32 copies of the lowest tops. DFT tried 1 of the lowest paths, and a lower one may exist. Moves between sites and conformers are taken to be faster than the step. One calculator jumped between all these structures, which is the likely cause of any warning on its trajectory's energy.", "known_errors": ["Against 15 barriers of small molecules on Ru, Rh, Ir and NiAl, derived from measurements (three are those of functionals that match molecular beams, one of them RPBE), the mean absolute error was 0.41 eV (46% of the mean size) in rev-vdW-DF2, 0.50 (55%) in r²SCAN+rVV10, 0.35 (39%) in optB88-vdW and 0.16 (18%) in RPBE. On average rev-vdW-DF2 put the 7 from the gas 0.56 eV (77%) too low, the 5 splittings on the surface 0.29 eV (31%) too low and the 3 recombinations 0.28 eV (22%) too high. In rev-vdW-DF2, 29 differences between them of over 0.2 eV (0.87 on average) were 58% off, and 86% had the right sign. So rev-vdW-DF2 missed our pass mark (0.2 eV and 25%, with differences under 50% off and 85% right in sign). RPBE met it. Trends between faces are barely tested. No measured case had a halogen, a precursor or a large ligand, or was on Mo or a silicide.", "A random 162 steps were searched again on PET-MAD alone, about three times as hard and from another seed. In rev-vdW-DF2 its top was over 0.1 eV lower (about 14% of a typical barrier) in 24, and that much higher in 11. Only 10 of the lower ones were converged saddles that lead to the products, and those were at most 0.5 eV lower.", "As a test of the program alone, VASP made r²SCAN+rVV10 single points on the same structures for 1099 steps of smaller fragments without spin. Its barriers differed from our DFT code's by a mean 0.004 eV (0.6% of their mean size), and by at most 0.03."], "outcome": "The top is a saddle that was converged on DFT's forces, with a negative curvature along its mode. DFT relaxations from its two sides gave the structures before and after it. Those could stop at 0.05 eV/Å, so either may be a shelf and no true minimum.", "top_above_the_reactants_eV": {"rev-vdW-DF2": 0.2, "r²SCAN+rVV10": 0.15, "optB88-vdW": 0.23, "RPBE": 0.57, "range": "0.42 eV, 146% of their mean size (0.08 eV without RPBE)"}, "reaction_energy_eV": {"rev-vdW-DF2": -1.98, "r²SCAN+rVV10": -2.19, "optB88-vdW": -1.86, "RPBE": -1.48, "range": "0.71 eV, 38% of their mean size (0.33 eV without RPBE)", "signs": "agree"}, "rates": {"about": "By transition-state theory, at kT/h over the highest in free energy of the top and the two sides, with no tunnelling, diffusion or count of equivalent paths. Where two fragments meet, a constant is per site, and is to be multiplied by both coverages. The adsorbate's atoms vibrate harmonically on a rigid slab, with imaginary modes and those under 50 cm⁻¹ raised to that, which understates the entropy of what is loosely bound.", "°C": [200, 300, 400], "forward": {"rev-vdW-DF2_zero_point_change_to_the_top_eV": -0.02, "rev-vdW-DF2_prefactor_over_the_top_at_300_°C_per_s": "4.5e+11", "log10_rate_constant_per_s": {"rev-vdW-DF2": [9.8, 10.1, 10.3], "r²SCAN+rVV10": [10.3, 10.5, 10.7], "optB88-vdW": [9.5, 9.9, 10.1], "RPBE": [5.8, 6.8, 7.5], "range": [4.5, 3.7, 3.2], "range_without_RPBE": [0.8, 0.6, 0.6]}}, "backward": {"rev-vdW-DF2_zero_point_change_to_the_top_eV": -0.2, "rev-vdW-DF2_prefactor_over_the_top_at_300_°C_per_s": "2.1e+14", "log10_rate_constant_per_s": {"rev-vdW-DF2": [-6.9, -3.1, -0.4], "r²SCAN+rVV10": [-8.7, -4.5, -1.6], "optB88-vdW": [-5.9, -2.3, 0.3], "RPBE": [-5.5, -2.0, 0.6], "range": [3.2, 2.5, 2.2], "range_without_RPBE": [2.8, 2.2, 1.9]}}}, "in_rev-vdW-DF2": {"apart": {"Me-amd*": "N to 1 Rh (×2)", "HI*": "I to 1 Rh", "HMe-amd*": "N to 2 Rh; C to 1 Rh; N to 1 Rh", "I*": "I to 3 Rh"}, "along_the_path": {"before": {"eV_against_the_top_on_the_structures_mesh": -0.16, "parting_I16–H17_Å": 1.73, "forming_N11–H17_Å": 4.28, "bonded": "N to 2 Rh; N to 1 Rh; I to 3 Rh"}, "top": {"eV_against_the_top_on_the_structures_mesh": 0.0, "parting_I16–H17_Å": 1.69, "forming_N11–H17_Å": 2.02, "bonded": "N to 2 Rh; N to 1 Rh; I to 1 Rh"}, "after": {"eV_against_the_top_on_the_structures_mesh": -1.87, "parting_I16–H17_Å": 3.36, "forming_N11–H17_Å": 1.03, "bonded": "N to 2 Rh; C to 1 Rh; N to 1 Rh; I to 3 Rh"}}, "at_the_top": {"bonds_to_the_slab_Å": {"N5–Rh(s)": [2.19, 2.23], "N11–Rh(s)": [2.06], "I16–Rh(s)": [2.64]}, "own_bonds_Å": {"C1–N5": 1.48, "N5–C6": 1.37, "C6–C7": 1.51, "C6–N11": 1.33, "N11–C12": 1.46, "I16–H17": 1.69}, "bader_charge_e": -0.15, "bader_charges_e": {"C1": 0.29, "N5": -1.0, "C6": 0.95, "C7": 0.02, "N11": -1.06, "C12": 0.31, "I16": 0.14}, "work_function_eV": {"clean": 5.43, "with_it": 3.7}, "d_band_centre_of_the_bonded_atoms_when_clean_eV": -1.77, "largest_move_of_a_slab_atom_Å": 0.11, "wavenumbers_cm-1": "277i 17 53 63 84 93 98 117 127 201 215 231 258 302 352 359 401 432 507 519 595 786 937 995 1009 1065 1071 1086 1112 1119 1299 1349 1369 1380 1392 1401 1413 1430 1437 1453 1473 1790 2777 2880 2914 2942 2953 2978 2983 3026 3061", "structure_Å": "C1 0.00 0.00 2.63; H2 -0.53 -0.77 2.03; H3 -0.60 0.13 3.54; H4 1.00 -0.39 2.88; N5 0.05 1.26 1.86; C6 0.45 2.35 2.60; C7 1.18 2.16 3.90; H8 1.73 1.22 3.91; H9 1.89 2.98 4.06; H10 0.47 2.15 4.75; N11 0.18 3.57 2.14; C12 0.60 4.74 2.90; H13 0.03 5.61 2.53; H14 0.39 4.63 3.98; H15 1.67 4.96 2.75; I16 -3.29 3.73 2.64; H17 -1.66 3.54 2.99; Rh(s) 1.34 1.33 0.09; Rh(s) -1.32 1.35 0.11; Rh(s) 0.01 3.72 0.09; Rh(s) -2.73 3.68 0.05"}}, "run_times": ["a search for a fragment's poses with the learned potential PET-MAD (79 atoms): 257 s on 16 vCPUs (AMD EPYC).", "a search for a step's saddles with the learned potential PET-MAD (81 atoms): 1,984 s on 16 vCPUs (AMD EPYC).", "rev-vdW-DF2 search for a saddle and its ends in our DFT code, with the learned potential PET-MAD choosing the steps (81 atoms): 482 s on 16 vCPUs (AMD EPYC).", "rev-vdW-DF2 relaxation of a slab in our DFT code (64 atoms): 27 s on 16 vCPUs (AMD EPYC).", "rev-vdW-DF2 single point on a slab in our DFT code, with a search for lower electronic states, 3 runs (64 to 81 atoms): 18 to 420 s each on 16 vCPUs (AMD EPYC).", "r²SCAN+rVV10 single point on a slab in our DFT code, with a search for lower electronic states, 2 runs (64 to 81 atoms): 101 to 613 s each on 16 vCPUs (AMD EPYC, Intel Xeon).", "optB88-vdW single point on a slab in our DFT code, with a search for lower electronic states, 2 runs (64 to 81 atoms): 40 to 80 s each on 16 vCPUs (AMD EPYC).", "RPBE single point on a slab in our DFT code, with a search for lower electronic states, 2 runs (64 to 81 atoms): 29 to 47 s each on 16 vCPUs (AMD EPYC).", "searches for saddles and their ends with a learned potential, and not DFT (81 atoms): 18 s on one shared H100.", "rev-vdW-DF2 force constants of an adsorbate by finite differences in our DFT code, 3 runs (81 atoms): 420 to 1,420 s each on 16 vCPUs (AMD EPYC, Intel Xeon)."]}